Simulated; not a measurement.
{"formula": "Ti5Mn4Pt", "space_group": "P4/mmm", "property": "electric field gradients and quadrupole couplings", "method": {"name": "r²SCAN", "program": "dft", "known_error": "These runs use the DFT code's usual PAW data, as the ground state did."}, "notes": ["The gradients are for atoms at rest. Vzz is the tensor's principal value of largest size. A coupling is the size of eQVzz/h, for the isotope's tabulated quadrupole moment Q (Stone, IAEA, INDC(NDS)-0833, 2021). A site's number counts its element's sites in the structure's order.", "Spin–orbit coupling is left out, which can move the gradients at and beside Pt. In our tests it moved some heavy elements' by next to nothing, and Bi's in Bi₂Se₃ by over half.", "We haven't compared a gradient at Pt with measurement, so the known error doesn't cover it.", "The gradients are those of the magnetic state, whose order, uneven filling of the orbitals or slight distortion can give a site a gradient or an asymmetry that the structure's symmetry forbids. Where it makes a site's atoms differ, the largest is given. An NQR line leaves out the hyperfine field of that order, which would split it.", "The remaining notes are on the crystal's structure and ground state.", "r²SCAN can give a metal moments that are too large, or that the real one lacks, and can choose the wrong order."], "caution": "The crystal's structure or ground state is in some doubt; see the notes after the results.", "structure": {"cell": {"a": 3.027, "c": 15.166}, "sites": [["Ti", "1a", 0, 0, 0], ["Ti", "2g", 0, 0, 0.202], ["Ti", "2g", 0, 0, 0.3891], ["Mn", "2h", 0.5, 0.5, 0.0986], ["Mn", "2h", 0.5, 0.5, 0.3002], ["Pt", "1d", 0.5, 0.5, 0.5]], "relaxed_in": "r²SCAN", "starting_structure": "a calculated one from the Alexandria database"}, "values": {"sites": {"Ti1": {"Vzz_1e21_V_per_m2": 0.78, "asymmetry": 0.0, "isotope": "49Ti", "quadrupole_coupling_size_MHz": 4.63, "highest_NQR_line_MHz": 0.992}, "Ti2": {"Vzz_1e21_V_per_m2": -0.83, "asymmetry": 0.0, "isotope": "49Ti", "quadrupole_coupling_size_MHz": 4.96, "highest_NQR_line_MHz": 1.06}, "Ti3": {"Vzz_1e21_V_per_m2": 1.2, "asymmetry": 0.0, "isotope": "49Ti", "quadrupole_coupling_size_MHz": 7.15, "highest_NQR_line_MHz": 1.53}, "Mn1": {"Vzz_1e21_V_per_m2": -0.39, "asymmetry": 0.0, "isotope": "55Mn", "quadrupole_coupling_size_MHz": 3.12, "highest_NQR_line_MHz": 0.936}, "Mn2": {"Vzz_1e21_V_per_m2": 2.15, "asymmetry": 0.0, "isotope": "55Mn", "quadrupole_coupling_size_MHz": 17.1, "highest_NQR_line_MHz": 5.14}, "Pt": {"Vzz_1e21_V_per_m2": -20.7, "asymmetry": 0.0, "Vzz_axis": "along c (towards a neighbouring Mn)"}}}, "ground_state": {"method": "r²SCAN", "program": "dft", "energy_above_hull_meV_per_atom": null, "magnetic_order": "antiferromagnetic", "kind_of_order_is_decided_in_this_method": false}, "notes_on_the_results": {"notes": ["By Löwdin's projections in the DFT code, Pt's d orbitals hold 8.96 electrons, and dxy + dx²−y² − (dxz + dyz)/2 − dz² is +0.07, with z along the axis of Vzz. These counts move charge from anions to cations, so they compare only between sites with like neighbours, and to about 0.03 electron. A positive imbalance makes Vzz more positive, but uneven p orbitals, which aren't counted, often outweigh it.", "The gradient at Pt is what is left of large parts that cancel.", "At Ti1, Ti2, Ti3, Mn1 and Mn2, a coarser mesh of k-points may change the gradient by up to a quarter, or by 0.04 × 10²¹ V/m² where it is small.", "The remaining notes are on the crystal's structure and ground state.", "The magnetic order is undecided, since the lowest states are too close to rank with confidence.", "We don't give the energy above the hull, which is in doubt."]}, "run_times": {"this_property": ["r²SCAN single point with electric field gradients (20 atoms, 900 k-points, spin-polarised): 4.1 min on 16 vCPUs (Intel Xeon).", "r²SCAN single point with electric field gradients on a coarser k-mesh as a check (20 atoms, 324 k-points, spin-polarised): 3.5 min on 4 vCPUs (Intel Xeon).", "r²SCAN single point (20 atoms, 338 k-points, spin-polarised): 2.5 min on 16 vCPUs (AMD EPYC).", "Together these used 2.0 vCPU-hours."]}}